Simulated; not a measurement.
{"title": "K dissolved in Nb₂N", "series": ["Guests in Nb₂N, on the Nb site", "K in conducting nitrides, on a metal's site"], "method": "Plane-wave PAW DFT in our DFT code, in a neutral periodic cell of the ideal crystal, of fixed size, at 0 K, with no zero-point energy or spin–orbit coupling. The learned potential PET-OMat-S 1.0 proposed starting structures, and gives none of the values. r²SCAN relaxed them with quicker settings: a 2×2×2 k-mesh, a smearing of 0.2 eV, coarser grids, larger cores for a host's late metals, and plane waves that fade out around 390 eV. r²SCAN's energies are single points at those structures, on a 6×6×6 mesh (interpolated from a coarser one) with that cutoff at 510 eV and a search for lower electronic and magnetic states, and are extrapolated from a smearing of 0.1 eV to none. PBEsol, RPBE and optB86b-vdW gave single points on the coarse mesh, with spin only where r²SCAN has moments and with those structures stretched to each one's own lattice, and take r²SCAN's correction for the mesh.", "definitions": "A solution energy is that of putting one guest atom in the crystal, and is positive where that costs energy. The guest comes from body-centred cubic K. A removed host atom goes to a reservoir at either of two limits. Each is where the host meets that pure element (body-centred cubic Nb; N₂ gas) or, if that comes first, where the other element's vacancies cost nothing. Each method has its own limits, which are named as in r²SCAN. These are outer bounds, which ignore antisites, the host's other compounds and any that the guest would form. A relaxation volume is by how much the defect would swell the crystal at a fixed shape (which the bulk modulus also assumes), from the cell's pressure. The strain energy is roughly what that swelling would take off the solution energy, and hasn't been taken off. A route's highest saddle includes the making of any vacancy, and so is its activation energy in equilibrium, along its easiest direction. Routes and sites that aren't listed aren't compared, and may be lower.", "known_errors": "These solution energies haven't been checked against measurements. In compounds, activation energies were on average 51% off the measured ones, and 9 of 10 were too high. That misses our mark for the values. In tests, a final mesh 1.6 times as dense moved 9 solution energies by 0.03 eV on average (0.9% of their size, and 0.06 eV at most). Cells of twice the size moved 15 solution energies by 0.05 eV on average (1.4% of their size, and 0.19 eV at most). VASP in our DFT code's place moved 9 solution energies by 0.01 eV on average (0.3% of their size, and 0.03 eV at most).", "host": {"name": "Nb₂N", "structure": "ε-Fe₂N type, a hexagonal metal with half its octahedral holes filled", "space_group": "P-31m (162)", "r²SCAN lattice constants, Å": [5.304, 5.304, 4.977], "r²SCAN bulk modulus, GPa": 270, "supercell": "108 sites, at least 11.72 Å from their images", "formation energy, eV per atom": {"r²SCAN": -1.05, "PBEsol": -1.07, "RPBE": -0.81, "optB86b-vdW": -1.05}, "r²SCAN mean Bader charges, e": {"Nb": 0.89, "N": -1.78}, "r²SCAN chemical potentials, in eV from the pure elements'": {"Nb-rich": {"Nb": 0.0, "N": -3.15}, "N-rich": {"Nb": -1.58, "N": 0.0}}}, "sites": {"on the Nb site": {"solution energy, eV": {"against pure Nb": {"r²SCAN": 5.28, "PBEsol": 5.34, "RPBE": 5.44, "optB86b-vdW": 5.1}, "Nb-rich": {"r²SCAN": 5.28, "PBEsol": 5.34, "RPBE": 5.44, "optB86b-vdW": 5.1}, "N-rich": {"r²SCAN": 3.7, "PBEsol": 3.73, "RPBE": 4.22, "optB86b-vdW": 3.53}}, "agreement": "r²SCAN, PBEsol, RPBE and optB86b-vdW put its value against pure Nb from 5.10 to 5.44 eV, a spread of 6% of r²SCAN's value.", "in r²SCAN": {"guest's nearest atoms' distances, Å": {"N": [2.35, 2.38, 2.38], "Nb": [3.0, 3.0, 3.05, 3.05]}, "guest's Bader charge, e": 0.52, "guest's Bader volume, Å³": 12.9, "guest's moment, μB": 0.0, "relaxation volume, Å³": 7.6, "those distances in the perfect crystal, Å": {"N": [2.16, 2.17, 2.17]}, "guest's distance from the site, Å": 0.13, "largest move of a host atom, Å": 0.2, "strain energy of the fixed cell, eV": 0.03, "atoms around the guest (x y z from it, Å)": "N -0.99 1.72 1.25; N 1.88 0.06 -1.46; N -0.99 -1.59 -1.46; Nb -1.81 0.08 2.39; Nb 0.84 1.61 2.39; Nb 2.67 -1.46 -0.14; Nb -0.08 -3.05 -0.14; Nb 0.89 -1.54 2.51; Nb 0.87 -1.50 -2.58; Nb 2.68 1.60 -0.16; Nb -2.73 -1.52 -0.16; Nb -0.03 3.16 -0.05; Nb -2.72 1.60 -0.05; Nb 0.92 1.56 -2.65; Nb -1.81 -0.01 -2.65"}}}, "compared": {"Nb-rich": {"each route's highest saddle over the guest on its lowest site, eV": {"by Nb vacancies": {"r²SCAN": 5.88, "PBEsol": 6.18, "RPBE": 5.45, "optB86b-vdW": 6.0}}}, "N-rich": {"each route's highest saddle over the guest on its lowest site, or in a pair with a vacancy where that lies lower, eV": {"by Nb vacancies": {"r²SCAN": 4.61, "PBEsol": 4.59, "RPBE": 4.34, "optB86b-vdW": 4.49}}, "such a pair's depth under the lowest site, with its vacancy paid for and with no clusters, eV": {"on Nb sites": {"r²SCAN": 0.31, "PBEsol": 0.01, "RPBE": 0.11, "optB86b-vdW": 0.06}}}}, "run_times": ["r²SCAN relaxation of the perfect supercell, in our DFT code (108 atoms): 61 s on 16 vCPUs (AMD EPYC).", "r²SCAN single points at the full cutoff, on the fine mesh with a search for lower electronic states, and on the coarse mesh, in our DFT code (108 atoms): 679 s on 16 vCPUs (AMD EPYC).", "single points in PBEsol, RPBE, optB86b-vdW, in our DFT code (108 atoms): 146 s on 8 vCPUs (AMD EPYC).", "relaxations of a reference crystal or molecule in each functional, in our DFT code, 8 runs (1 to 9 atoms): 7 to 87 s each on 8 vCPUs (AMD EPYC).", "a search for single sites' forms with the learned potential PET-OMat-S 1.0, which only proposes structures (108 atoms): 55 s on 4 vCPUs (AMD EPYC).", "r²SCAN relaxations of one site, in our DFT code (108 atoms): 109 s on 8 vCPUs (AMD EPYC 9755).", "r²SCAN single points at the full cutoff, on the fine mesh with a search for lower electronic states, and on the coarse mesh, in our DFT code (108 atoms): 34 s on one H100.", "single points in PBEsol, RPBE, optB86b-vdW, in our DFT code (108 atoms): 12 s on one H100."]}